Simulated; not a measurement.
{"what": "The passage of one Ag atom through monolayer h-BN with a single B vacancy, at 2% biaxial tension.", "series": ["Metals through monolayer h-BN with a single B vacancy, at 2% biaxial tension (the metal changes)", "Ag through monolayer h-BN with a single B vacancy, under biaxial tension (the strain changes)"], "method": "Plane-wave PAW DFT in our DFT code, with a smooth cutoff about 510 eV, Gaussian smearing of 0.01 eV, a dipole correction and a search for lower electronic states at each minimum and top. Structures, and every value that names no other method, are from r²SCAN+rVV10 on Γ alone, at its own lattice constant. The values of HSE06+rVV10, rev-vdW-DF2, RPBE are single points at those structures, and not their own minima or saddles. HSE06's rVV10 has our DFT code's own fitted damping. RPBE has no dispersion. The periodic cell is neutral, with one guest, and the sheet free-standing, with no substrate, metal film or field. Energies are static, with no zero-point or thermal terms, and with collinear spin and no spin–orbit coupling.", "search": "The learned potential PET-MAD-S 1.6 proposed the structures: it dropped the atom on up to ten spots of each face (or of one, where they're alike) and put it at 16 random places in the sheet, all within 2.3 Å of the defect's middle, and relaxed 4 ways through, of which 1 had its minima relaxed in DFT. The minima and tops given here were then relaxed in r²SCAN+rVV10, with every atom free and the cell fixed, the tops by a climbing elastic band. The atom was also dropped into the widest channel in r²SCAN+rVV10 itself. The path is the lowest over all those hops, which may be joined through copies by symmetry. Hops that looked far lower than the highest weren't climbed. No path was tried on which the atom stays behind in place of one of the sheet's, so a lower route may exist.", "lab_check": "The barriers are unchecked, as we found no measured one for a metal's passage through a known opening. Against related measurements, mostly on supported sheets or bulk crystals, r²SCAN+rVV10 missed two of our marks. Taking a top under the free atom's energy plus 0.3 eV as passable, it gave 4 of 5 reported outcomes (3 of them inferred with DFT's help), but not the only one that was blocked, Au at bilayer silica. For K on graphene it gave a binding 46% (0.46 eV) stronger, and a height just over 7% lower, than those on graphite, against marks of 25% and 7%. It met our marks on 6 bond lengths in graphene's holes (1.2% off on average; 4 are EXAFS fits of N-doped carbon powders) and on adatoms' sites and magnetism (5 of 6 right, but not Co's site).", "known_errors": "The search can miss a lower path or minimum. A second one, with other random starts and twice the effort, moved 5 of 58 random cases' barriers by over 0.1 eV: one down by 0.4 eV (53%), and four up by 8 to 14%. Another learned potential led DFT to a barrier over 0.1 eV lower in 2 of 27 (by 4 to 5%), and to such a deeper minimum in 1 of 28 (by 7% of its binding). Cells about twice as large moved 10 barriers by 0.05 eV on average (1.5% of their mean, but 45% of the smallest), and their binding energies by up to 7%, though the cases that depend most on the k-mesh weren't among them. In 4 cases VASP, on the same structures, differed by up to 0.02 eV in the barrier (at most 8%) and up to 0.13 eV in the binding energy (29% of that one).", "definitions": "A minimum counts if the guest has pulled none of the sheet's atoms from its place and lies within 3.1 Å of the defect's axis, or else only where no other was found. A landing is the lowest such one that an atom dropped from that side relaxed into, which can lie within the sheet, or at which the proposed paths stopped at over 0.5 Å from the middle on that side, if the way from there has the same top. A barrier is the path's top over that landing, so it leaves out the energy to get away again afterwards. The binding energy is the free atom's and the empty sheet's, less that of the deepest minimum that counts, which needn't lie on the path. A height is over the sheet's middle plane, as that lies about the atom. The solid metal is fcc Ag.", "empty_sheet": {"cell": "N36B35", "unstrained_lattice_constant_A": 2.499, "faces_are_alike": true, "widest_straight_channel_radius_to_the_nuclei_A": 1.67, "buckling_A": 0.0, "cell_moment_muB": {"r²SCAN+rVV10": 1.0, "HSE06+rVV10": 1.0, "rev-vdW-DF2": 1.0, "RPBE": 1.0}, "highest_filled_and_lowest_empty_level_from_the_upper_vacuum_eV": {"r²SCAN+rVV10": [-6.12, -4.8], "HSE06+rVV10": [-6.67, -4.45]}, "about": "This is the lowest form that was found from starts near the plain cut. One whose atoms have hopped to other sites could be lower.", "largest_move_as_the_opening_relaxed_A": 0.23}, "free_atom_moment_muB": {"r²SCAN+rVV10": 1.0, "HSE06+rVV10": 1.0, "rev-vdW-DF2": 1.0, "RPBE": 1.0}, "outcome": "In r²SCAN+rVV10 the cell's moment is 2 μB at the upper landing and 0 at the top, so the barrier assumes that the spin changes freely on the way. In r²SCAN+rVV10 the opening holds the atom 3.5 eV more tightly than the perfect sheet does, so getting away costs more than passing.", "energies": {"barrier_from_above_eV": {"r²SCAN+rVV10": 1.21, "HSE06+rVV10": 1.3, "rev-vdW-DF2": 1.06, "RPBE": 1.18}, "binding_energy_eV": {"r²SCAN+rVV10": 3.84, "HSE06+rVV10": 3.66, "rev-vdW-DF2": 3.77, "RPBE": 2.89}, "top_over_the_free_atom_eV": {"r²SCAN+rVV10": -2.62, "HSE06+rVV10": -2.36, "rev-vdW-DF2": -2.71, "RPBE": -1.71}, "deepest_minimum_over_the_solid_metal_eV": {"r²SCAN+rVV10": -0.67}, "top_over_the_solid_metal_eV": {"r²SCAN+rVV10": 0.54}, "deepest_minimum_over_an_adatom_on_the_perfect_sheet_eV": {"r²SCAN+rVV10": -3.53, "HSE06+rVV10": -3.48, "rev-vdW-DF2": -3.58, "RPBE": -3.1}, "top_over_an_adatom_on_the_perfect_sheet_eV": {"r²SCAN+rVV10": -2.32, "HSE06+rVV10": -2.17, "rev-vdW-DF2": -2.53, "RPBE": -1.92}}, "agreement": {"barrier_from_above": "The 4 functionals span 0.24 eV (20% of r²SCAN+rVV10's value), and agree on the sign.", "binding_energy": "The 4 functionals span 0.95 eV (25% of r²SCAN+rVV10's value), and agree on the sign.", "top_over_the_free_atom": "The 4 functionals span 1.00 eV (38% of r²SCAN+rVV10's value), and agree on the sign."}, "rates": {"about": "log₁₀ of the passages a second of an atom at the upper landing, by Arrhenius's law with an assumed, and not calculated, attempt frequency of 10¹³ per second. It leaves out getting away on the far side, and the atom's leaving by easier ways.", "at_100_C": {"r²SCAN+rVV10": -3.3, "HSE06+rVV10": -4.6, "rev-vdW-DF2": -1.3, "RPBE": -2.9, "spread_in_decades": 3.2}, "at_400_C": {"r²SCAN+rVV10": 3.9, "HSE06+rVV10": 3.3, "rev-vdW-DF2": 5.1, "RPBE": 4.2, "spread_in_decades": 1.8}}, "landing_from_above": {"height_A": 1.35, "nearest_neighbours_A": {"N": [2.08, 2.08, 2.08]}, "guest_hirshfeld_moment_muB": 0.47, "guest_bader_charge_e": 0.79, "largest_move_of_a_sheet_atom_A": 0.31, "cell_moment_muB": {"r²SCAN+rVV10": 2.0, "HSE06+rVV10": 2.0, "rev-vdW-DF2": 2.0, "RPBE": 2.0}, "highest_filled_and_lowest_empty_level_from_the_upper_vacuum_eV": {"r²SCAN+rVV10": [-5.7, -4.1], "HSE06+rVV10": [-6.27, -3.81]}}, "top_of_the_path": {"height_A": 0.58, "nearest_neighbours_A": {"N": [1.93, 1.94, 1.96], "B": [2.48]}, "guest_hirshfeld_moment_muB": 0.0, "guest_bader_charge_e": 0.89, "largest_move_of_a_sheet_atom_A": 0.97, "cell_moment_muB": {"r²SCAN+rVV10": 0.0, "HSE06+rVV10": 0.0, "rev-vdW-DF2": 0.0, "RPBE": 0.0}, "highest_filled_and_lowest_empty_level_from_the_upper_vacuum_eV": {"r²SCAN+rVV10": [-5.56, -4.72], "HSE06+rVV10": [-6.25, -4.49]}, "energy_of_bending_the_sheet_alone_eV": 1.11}, "path": {"about": "From above to below, in r²SCAN+rVV10. Energies count from the landing from above, and the images' include the smearing's entropy.", "steps": [{"minimum_eV": 0.0, "height_A": 1.35, "nearest_neighbours_A": {"N": [2.08, 2.08, 2.08]}}, {"hop": "climbed", "top_eV": 1.21, "images_height_A": [1.35, 1.22, 0.58, -0.17, -1.23, -1.35], "images_eV": [0.0, 0.16, 1.21, 1.19, 0.16, 0.0], "images_cell_moment_muB": [2.0, 2.0, 0.0, 0.0, 2.0, 2.0]}, {"minimum_eV": 0.0, "height_A": -1.35, "nearest_neighbours_A": {"N": [2.08, 2.08, 2.08]}}], "crosses_this_far_from_the_axis_A": 0.3}, "structures": {"about": "Cartesian positions in Å, from r²SCAN+rVV10, of the guest and of 24 of the sheet's atoms about its way.", "cell": [[15.296, 0.0, 0.0], [-7.648, 13.247, 0.0], [0.0, 0.0, 14.0]], "empty": ["N 1.46 -0.86 0.00", "B -1.32 2.24 0.00", "N -0.01 1.70 0.00", "N -1.29 3.72 0.00", "B 1.28 -2.26 0.00", "N 2.58 -2.98 0.00", "B 2.58 0.01 0.00", "N 3.86 -0.75 0.00", "B 1.30 2.23 0.00", "N 2.56 1.48 0.00", "B 0.00 4.44 0.00", "N 1.28 3.71 0.00", "B 3.84 -2.22 0.00", "B 3.83 2.21 0.00", "N -3.85 -0.74 0.00", "B -3.83 -2.21 0.00", "N -2.57 -2.96 0.00", "B -2.58 0.03 0.00", "N -1.45 -0.84 0.00", "B -3.84 2.22 0.00", "N -2.57 1.49 0.00", "B 0.00 -4.44 0.00", "B -1.27 -2.25 0.00", "N 0.00 -2.97 0.00"], "landing_from_above": ["Ag 0.00 0.00 1.51", "N 1.47 -0.85 0.31", "B -1.30 2.26 0.11", "N 0.00 1.70 0.31", "N -1.29 3.72 -0.02", "B 1.31 -2.26 0.12", "N 2.58 -2.98 -0.01", "B 2.61 0.00 0.12", "N 3.87 -0.74 -0.01", "B 1.30 2.26 0.12", "N 2.56 1.48 0.09", "B 0.00 4.44 -0.03", "N 1.29 3.72 -0.02", "B 3.84 -2.22 -0.02", "B 3.83 2.21 0.01", "N -3.87 -0.74 -0.01", "B -3.84 -2.22 -0.02", "N -2.58 -2.98 -0.01", "B -2.61 0.00 0.11", "N -1.47 -0.85 0.31", "B -3.83 2.21 0.01", "N -2.56 1.48 0.09", "B 0.00 -4.43 0.01", "B -1.31 -2.26 0.12", "N 0.00 -2.96 0.09"], "top_of_the_path": ["Ag -0.11 -0.26 0.70", "N 1.71 -0.90 0.94", "B -1.32 2.23 -0.01", "N -0.02 1.64 0.19", "N -1.29 3.70 -0.05", "B 1.42 -2.22 0.37", "N 2.62 -2.98 0.08", "B 2.71 -0.04 0.43", "N 3.93 -0.75 0.06", "B 1.31 2.21 0.19", "N 2.58 1.45 0.27", "B 0.00 4.41 0.00", "N 1.29 3.69 0.07", "B 3.89 -2.22 0.04", "B 3.84 2.20 0.12", "N -3.94 -0.74 -0.16", "B -3.88 -2.22 -0.13", "N -2.60 -2.97 -0.11", "B -2.70 0.00 -0.24", "N -1.57 -0.82 -0.43", "B -3.86 2.22 -0.09", "N -2.60 1.48 -0.12", "B 0.00 -4.37 0.07", "B -1.36 -2.22 -0.15", "N 0.01 -2.86 0.13"]}, "run_times": ["relaxation with r²SCAN+rVV10 in our DFT code (2 atoms): 4 s on 8 vCPUs (AMD EPYC).", "starting structures, relaxed by the learned potential PET-MAD-S 1.6 (71 atoms): 70 s on 4 vCPUs (AMD EPYC).", "r²SCAN+rVV10 relaxations in our DFT code, with searches for lower electronic states, 18 runs (71 to 72 atoms): 91 to 925 s each on 16 vCPUs (AMD EPYC, AMD EPYC 9755, Intel Xeon).", "a search for resting places and paths, by the learned potential PET-MAD-S 1.6 (72 atoms): 263 s on 8 vCPUs (Intel Xeon).", "r²SCAN+rVV10 climbing elastic band in our DFT code, with a search for lower electronic states at its top (72 atoms): 1,262 s on 16 vCPUs (Intel Xeon).", "single points in our DFT code, with searches for lower electronic states, by r²SCAN+rVV10, rev-vdW-DF2, RPBE, 4 runs (1 to 72 atoms): 39 to 704 s each on 16 vCPUs (AMD EPYC, Intel Xeon).", "HSE06+rVV10 single point in our DFT code, started from r²SCAN+rVV10's, with searches for lower electronic states, 2 runs (72 atoms): 497 to 1,286 s each on 16 vCPUs (AMD EPYC, Intel Xeon).", "single points in our DFT code, with searches for lower electronic states, by r²SCAN+rVV10 (71 atoms): 62 s on 16 vCPUs (AMD EPYC).", "HSE06+rVV10 single point in our DFT code, started from r²SCAN+rVV10's, with searches for lower electronic states, 2 runs (1 to 71 atoms): 16 to 20 s each on one H200.", "r²SCAN+rVV10 relaxation of the solid metal in our DFT code (1 atoms): 7 s on 8 vCPUs (AMD EPYC)."]}